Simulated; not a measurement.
{"formula": "CeIr3", "space_group": "P6_3/mmc", "property": "magnetic ground state among collinear orders", "method": {"name": "r²SCAN", "program": "dft", "known_error": "On compounds of Ce, Yb and the actinides in our tests, it told rightly whether a magnet has a net moment or is an antiferromagnet in 29 of 41, and gave moments to 30 of 43 that have no magnetic order. Its competing phases and elements may have used any of our builds. Put on one zero, their energies agreed within 0.13 meV per atom in nine of ten, but about one magnetic run in fifty ended in another state."}, "notes": ["The moments are spins alone, and a site's is that within a sphere whose radius is about 0.4 of its atom's shortest bond.", "A label such as Ce1 counts that element's sites, in the structure's order.", "The values with spin–orbit coupling rest on a further run, with no atom moved and the spins started along c. All the others leave it out.", "The polarisation is averaged over about 0.1 eV.", "r²SCAN leaves the 4f electron of trivalent Ce at the Fermi level, which can make an insulator a metal. A partly filled 4f shell has several states in r²SCAN, and a calculation can end in one that is up to 0.1 eV per atom above the lowest.", "The moment on Ce is the spin alone, without the orbital moment, which opposes the spin and is usually larger."], "caution": "Some of these results are doubtful; see the notes after them.", "values": {"magnetic_order": "ferromagnetic", "kind_of_order_is_decided_in_this_method": false, "net_moment_μB_per_formula_unit": 0.08, "magnetisation_T": 0.013, "site_moments_μB": {"Ce1": 0.37, "Ir2": -0.08, "Ir3": -0.06}, "spin_polarisation_at_fermi_level_percent": 3, "with_spin_orbit": {"sizes_of_spin_moments_μB": {"Ce": {"from": 0.01, "to": 0.32}}, "net_spin_moment_μB_per_formula_unit": 0.08}, "without_it_on_the_same_k_points": {"sizes_of_spin_moments_μB": {"Ce": {"from": 0.01, "to": 0.38}}, "net_spin_moment_μB_per_formula_unit": 0.08}, "list_of_orders": [{"order": "spins opposed in none of the Ce1–Ce1 pairs at 5.29 Å and half at 9.31 Å", "energy_meV_per_magnetic_atom": -0.1}, {"order": "parallel spins", "energy_meV_per_magnetic_atom": 0}, {"order": "spins opposed in none of the Ce1–Ce1 pairs at 5.29 Å and all at 9.31 Å", "energy_meV_per_magnetic_atom": 0.4}, {"order": "no moments", "energy_meV_per_magnetic_atom": 4.2}]}, "structure": {"cell": {"a": 5.294, "c": 17.586}, "sites": [["Ce", "2c", "1/3", "2/3", 0.25], ["Ce", "4f", "1/3", "2/3", 0.0428], ["Ir", "2a", 0, 0, 0], ["Ir", "2b", 0, 0, 0.25], ["Ir", "2d", "1/3", "2/3", 0.75], ["Ir", "12k", 0.1676, 0.3352, 0.6265]], "relaxed_in": "r²SCAN", "starting_structure": "a calculated one from the Materials Project"}, "ground_state": {"method": "r²SCAN", "program": "dft", "energy_above_hull_meV_per_atom": 0}, "notes_on_the_results": {"notes": ["By their coarse meshes of k-points, the list's energies can be several meV off.", "The magnetic order is undecided, since the lowest states are too close to rank with confidence. The values are for one of them. DFT often gives a metal weak moments that the real one lacks, so this one's may not be real.", "No state is clearly lower than this one, of those found from seven collinear starts. The list's distances and energies, per magnetic atom, are from rougher runs with fewer k-points, on the structure relaxed from parallel spins. With the full k-points, and relaxed only where that promised a gain, the best other state lies 0.2 meV per magnetic atom lower. That is so slight that parallel spins are shown by convention. The list leaves out further states, from +4.3 up. The atoms that count as magnetic here are 1/3 of the Ce."]}}